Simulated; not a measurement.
{"formula": "K3PbMn2F9", "space_group": "P-3m1", "property": "relaxed structure and formation energy", "method": {"name": "r²SCAN+U (U = 1.7 eV on Mn)", "program": "dft", "known_error": "On oxides and halides with a U in our tests, it missed measured formation enthalpies by 0.03 eV per atom and volumes by 1% on average. Its competing phases and elements may have used any of our builds. Put on one zero, their energies agreed within 0.13 meV per atom in nine of ten, but about one magnetic run in fifty ended in another state."}, "notes": ["A learned potential took the relaxation's first steps, and DFT finished it. No distortion of lower symmetry was looked for, except any that an order of spins or orbitals brings, so the crystal may be unstable against one.", "The values with spin–orbit coupling rest on a further run, with no atom moved and the spins started along c. All the others leave it out. In our tests on four compounds of Pb, formation energies lay 0.12 eV per atom below measured enthalpies on average without the coupling, and 0.03 below with it.", "The hull is built from a list of measured and predicted phases of these elements, in the same method. Most of those were relaxed by a learned potential and then loosely by DFT, which in a few left the potential's cell as it was.", "The energies of the metals with a U, and of O₂, F₂ and Cl₂, each have a shift that is fitted to measured formation enthalpies.", "In our tests on fluorides of Cr and Co, the method favoured the metal's higher valence by about 0.2 eV per metal atom, which bears on the energy above the hull.", "A label such as K1 counts that element's sites, in the structure's order.", "The formation energy is relative to bcc K, fcc Pb, Mn's fitted energy and F₂'s fitted energy.", "Our list of phases has no other structure of this formula, so none was compared.", "In our tests on five chlorides and bromides, the gap in r²SCAN with a U was up to 1.5 eV too narrow. We have tested no fluoride, whose gap may be several eV too narrow.", "With spin–orbit coupling a gap in r²SCAN+U is usually too narrow, so it needn't be nearer the real one than the gap without.", "r²SCAN+U can choose the wrong magnetic order, or give one to a crystal that really has none."], "structure": {"cell": {"a": 6.035, "c": 8.056}, "sites": [["K", "1a", 0, 0, 0], ["K", "2d", "1/3", "2/3", 0.2694], ["Pb", "1b", 0, 0, 0.5], ["Mn", "2d", "1/3", "2/3", 0.8456], ["F", "3e", 0.5, 0, 0], ["F", "6i", 0.1689, 0.8311, 0.7026]], "relaxed_in": "r²SCAN+U (U = 1.7 eV on Mn)", "before_relaxation": {"source": "a calculated one from the Alexandria database", "space_group": "P-3m1", "cell": {"a": 6.165, "c": 8.056}, "sites": [["K", "1a", 0, 0, 0], ["K", "2d", "1/3", "2/3", 0.2778], ["Pb", "1b", 0, 0, 0.5], ["Mn", "2d", "1/3", "2/3", 0.8451], ["F", "3e", 0.5, 0, 0], ["F", "6i", 0.1706, 0.8294, 0.6985]]}}, "values": {"formation_energy_eV_per_atom": -2.888, "energy_above_hull_meV_per_atom": 46, "band_gap_eV": 3.61, "gap_is_direct": false, "least_direct_gap_eV": 3.71, "density_g_per_cm3": 3.96, "volume_Å3_per_atom": 16.94, "magnetic_order": "antiferromagnetic", "kind_of_order_is_decided_in_this_method": true, "net_moment_μB_per_formula_unit": 0.0, "formation_energy_with_spin_orbit_eV_per_atom": -2.864, "band_gap_with_spin_orbit_eV": 3.28, "dimensions_of_bonding": 3, "is_polar": false, "nearest_neighbours_Å": {"Mn–F": 2.07, "Pb–F": 2.4, "K–F": 2.78}, "neighbours": {"K1": "12 F (6 at 2.98 and 6 at 3.02 Å) [KF₁₂ cuboctahedron]", "K2": "9 F (3 at 2.78 and 6 at 3.03 Å)", "Pb": "6 F at 2.40 Å [PbF₆ octahedron, angles 79 to 101°]", "Mn": "6 F (3 at 2.07 and 3 at 2.14 Å) [MnF₆ octahedron]", "F1": "2 Mn at 2.14 Å (180° apart) and 4 K (2 at 2.78 and 2 at 3.02 Å)", "F2": "1 Mn at 2.07 Å, 1 Pb at 2.40 Å (Mn–F–Pb 171°) and 3 K (1 at 2.98 and 2 at 3.03 Å)"}, "shortest_distances_of_other_pairs_Å": {"K–Mn": 3.41, "K–Pb": 3.95}, "lowest_mixture_of_other_formulas": [{"formula": "KMnF3", "space_group": "I4/mcm", "share_of_atoms": 0.667, "formation_energy_eV_per_atom": -3.037, "structure_is_from": "the Materials Project"}, {"formula": "KPbF3", "space_group": "R-3", "share_of_atoms": 0.333, "formation_energy_eV_per_atom": -2.727, "structure_is_from": "our own calculations"}], "energy_above_that_mixture_meV_per_atom": 46}, "notes_on_the_results": {"notes": ["Through its 6 F, Pb shares corners with 6 Mn. Through its 6 F, Mn shares corners with 3 Pb and 3 Mn (Mn–F–Mn 180°). That count leaves out K.", "Occupations of the d shells' natural orbitals, out of 1 for each spin, with U = 1.7 eV on Mn: Mn, majority 1.00 × 3, 0.99 × 2 and minority 0.08 × 2, 0.03 × 3.", "The band gap is indirect, from K to M. The least direct gap lies at M."]}, "run_times": {"relaxation_and_ground_state": ["The learned potential PET-OMat, first guess at the structure, which DFT may not use (15 atoms): 10 s on 4 vCPUs (AMD EPYC).", "r²SCAN+U single point, 8 runs (spin-polarised): from 5 s (15 atoms, 36 k-points) to 16 s (15 atoms, 144 k-points) on 4 vCPUs (AMD EPYC), summing to 82 s.", "r²SCAN+U single point, 4 runs (30 atoms, spin-polarised, light settings): from 7 s (24 k-points) to 14 s (18 k-points) on 16 vCPUs, summing to 45 s.", "r²SCAN+U relaxation (15 atoms, 36 k-points, spin-polarised, 5 steps): 7 s on 16 vCPUs (AMD EPYC).", "r²SCAN+U single point with band energies, 2 runs (15 atoms, 144 k-points, spin-polarised): 13 s (bands at 47 k-points) and 15 s (bands at 11 k-points) on 16 vCPUs.", "r²SCAN+U single point with band energies (15 atoms, 36 k-points, bands at 11 k-points, spin-polarised): 10 s on 4 vCPUs (AMD EPYC).", "r²SCAN+U+SOC single point with band energies, 2 runs (15 atoms, 36 k-points): 8 s (bands at 11 k-points) and 15 s (with a search for the band edges over many further k-points) on 16 vCPUs (AMD EPYC).", "Together these used 34 vCPU-minutes."]}}